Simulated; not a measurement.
{"series": "Core levels after adsorption of compounds of Hf on amorphous Al₂O₃ with 7.2 OH per nm²", "what_changes": "the ligands", "about": "These values are gathered from the members' own records, and the series may have further members that aren't given here. A pair of members is compared in the methods that have both. The methods disagree on it if two put it in opposite orders, each by more than any stated margin, and it's otherwise too close to tell if one is within that margin. Signs are counted likewise. A percentage is null where the mean size is within the margin. Agreement between methods doesn't show that they're right.", "quantities": [{"quantity": "Hf 4f7/2 binding energy from the clean face's vacuum level, in eV", "methods_and_checks": ["Plane-wave PAW DFT in VASP 6.6.1, as the difference of total energies with and without a core hole, corrected on a surface for the hole's periodic images. Each functional takes the same structure, which r²SCAN+rVV10 in our DFT code relaxed, mostly from a learned potential's proposal. Each element's binding energies are tied to one measured line, so the functionals' agreement on their size shows little, and it's their changes between members that test them. The runs have a frozen core, and on our test molecules r²SCAN's 2p shifts of Al, Si, P and S were on average 6 to 7% larger than all-electron PySCF's, by up to 0.6 eV, and some metals' were off by as large a share or more. A small shift whose initial- and final-state parts nearly cancel can be off by a larger one. A member with unlike atoms of an element gives the sort that its note names. Unless the quantity names an element, that atom can be of another element from one member to the next, as the one that binds comes first. Outside metals each face has its own zero, its vacuum level, so a change of binding energy between faces includes that of their potentials, and spectra wouldn't show it as it stands. Members can differ in their site and coverage, and their own records have the known errors."], "members": [{"member": "HfF4", "note": "4f7/2 of Hf in HfF4, bonded to 4 F, and to 3 O of the surface; its sort is unchecked against measurements", "r²SCAN": 22.09, "HSE06": 22.13, "PBEsol": 21.65}, {"member": "HfCl4", "note": "4f7/2 of Hf in HfCl4, bonded to 4 Cl, and to 3 O of the surface; its sort is unchecked against measurements", "r²SCAN": 22.39, "HSE06": 22.4, "PBEsol": 21.94}, {"member": "HfBr4", "note": "4f7/2 of Hf in HfBr4, bonded to 4 Br, and to 3 O of the surface; its sort is unchecked against measurements", "r²SCAN": 22.11, "HSE06": 22.13, "PBEsol": 21.67}, {"member": "HfI4", "note": "4f7/2 of Hf in HfI4, bonded to 4 I, and to 3 O of the surface; its own record has a doubt; its sort is unchecked against measurements", "r²SCAN": 21.8, "HSE06": 21.85, "PBEsol": 21.42}, {"member": "Hf(OMe)4", "note": "4f7/2 of Hf in Hf(OMe)4, bonded to 4 O, and to 3 O of the surface; its own record has a doubt; its sort is unchecked against measurements", "r²SCAN": 21.7, "HSE06": 21.76, "PBEsol": 21.27}, {"member": "HfCp2Cl2", "note": "4f7/2 of Hf in HfCp2Cl2, bonded to 10 C and 2 Cl, and to O of the surface; its sort is unchecked against measurements", "r²SCAN": 21.69, "HSE06": 21.57, "PBEsol": 21.34}, {"member": "HfCp2Me2", "note": "4f7/2 of Hf in HfCp2Me2 (which has no bond to the surface), bonded to 12 C; its sort is unchecked against measurements", "r²SCAN": 20.33, "HSE06": 20.14, "PBEsol": 20.09}, {"member": "Hf(OEt)4", "note": "4f7/2 of Hf in Hf(OEt)4, bonded to 4 O, and to 3 O of the surface; its sort is unchecked against measurements", "r²SCAN": 20.99, "HSE06": 21.02, "PBEsol": 20.6}, {"member": "Hf(MeCp)2Me(OMe)", "note": "4f7/2 of Hf in Hf(MeCp)2Me(OMe), bonded to O and 11 C, and to O of the surface; its sort is unchecked against measurements", "r²SCAN": 20.77, "HSE06": 20.64, "PBEsol": 20.48}, {"member": "Hf(OiPr)4", "note": "4f7/2 of Hf in Hf(OiPr)4, bonded to 4 O, and to 3 O of the surface; its sort is unchecked against measurements", "r²SCAN": 21.25, "HSE06": 21.29, "PBEsol": 20.85}, {"member": "Hf(NEtMe)4", "note": "4f7/2 of Hf in Hf(NEtMe)4, bonded to 4 N, and to O of the surface; its sort is unchecked against measurements", "r²SCAN": 20.88, "HSE06": 20.91, "PBEsol": 20.56}, {"member": "Hf(OtBu)4", "note": "4f7/2 of Hf in Hf(OtBu)4, bonded to 4 O, and to 2 O of the surface; its own record has a doubt; its sort is unchecked against measurements", "r²SCAN": 21.54, "HSE06": 21.6, "PBEsol": 21.15}, {"member": "Hf(NEt2)4", "note": "4f7/2 of Hf in Hf(NEt2)4, bonded to 4 N, and to O of the surface; its sort is unchecked against measurements", "r²SCAN": 19.53, "HSE06": 19.51, "PBEsol": 19.22}], "agreement": {"margin": 0.1, "all methods": {"on_each_member's_sign": {"agree": 13, "disagree": 0}, "on_each_pair's_order": {"agree": 71, "disagree": 0, "too_close_to_tell": 7}}, "HSE06 against r²SCAN": {"on_each_member's_sign": {"agree": 13, "disagree": 0}, "on_each_pair's_order": {"agree": 74, "disagree": 0, "too_close_to_tell": 4}, "mean_difference": -0.00923, "mean_absolute_difference_as_percent_of_the_mean_size": 0.3, "mean_absolute_difference_in_changes_between_members_as_percent_of_their_mean_size": 9.4}, "PBEsol against r²SCAN": {"on_each_member's_sign": {"agree": 13, "disagree": 0}, "on_each_pair's_order": {"agree": 72, "disagree": 0, "too_close_to_tell": 6}, "mean_difference": -0.372, "mean_absolute_difference_as_percent_of_the_mean_size": 1.7, "mean_absolute_difference_in_changes_between_members_as_percent_of_their_mean_size": 8.3}}}, {"quantity": "shift of the named atom's line from the free molecule's, in eV", "methods_and_checks": ["Plane-wave PAW DFT in VASP 6.6.1, as the difference of total energies with and without a core hole, corrected on a surface for the hole's periodic images. Each functional takes the same structure, which r²SCAN+rVV10 in our DFT code relaxed, mostly from a learned potential's proposal. Each element's binding energies are tied to one measured line, so the functionals' agreement on their size shows little, and it's their changes between members that test them. The runs have a frozen core, and on our test molecules r²SCAN's 2p shifts of Al, Si, P and S were on average 6 to 7% larger than all-electron PySCF's, by up to 0.6 eV, and some metals' were off by as large a share or more. A small shift whose initial- and final-state parts nearly cancel can be off by a larger one. A member with unlike atoms of an element gives the sort that its note names. Unless the quantity names an element, that atom can be of another element from one member to the next, as the one that binds comes first. Outside metals each face has its own zero, its vacuum level, so a change of binding energy between faces includes that of their potentials, and spectra wouldn't show it as it stands. Members can differ in their site and coverage, and their own records have the known errors."], "members": [{"member": "HfF4", "note": "4f7/2 of Hf in HfF4, bonded to 4 F, and to 3 O of the surface; counted from free HfF4's Hf bonded to 4 F; its sort is unchecked against measurements", "r²SCAN": -3.12, "HSE06": -3.15, "PBEsol": -3.21}, {"member": "HfCl4", "note": "4f7/2 of Hf in HfCl4, bonded to 4 Cl, and to 3 O of the surface; counted from free HfCl4's Hf bonded to 4 Cl; its sort is unchecked against measurements", "r²SCAN": -1.88, "HSE06": -1.87, "PBEsol": -1.95}, {"member": "HfBr4", "note": "4f7/2 of Hf in HfBr4, bonded to 4 Br, and to 3 O of the surface; counted from free HfBr4's Hf bonded to 4 Br; its sort is unchecked against measurements", "r²SCAN": -1.77, "HSE06": -1.75, "PBEsol": -1.82}, {"member": "HfI4", "note": "4f7/2 of Hf in HfI4, bonded to 4 I, and to 3 O of the surface; counted from free HfI4's Hf bonded to 4 I; its own record has a doubt; its sort is unchecked against measurements", "r²SCAN": -1.49, "HSE06": -1.49, "PBEsol": -1.53}, {"member": "Hf(OMe)4", "note": "4f7/2 of Hf in Hf(OMe)4, bonded to 4 O, and to 3 O of the surface; counted from free Hf(OMe)4's Hf bonded to 4 O; its own record has a doubt; its sort is unchecked against measurements", "r²SCAN": 0.17, "HSE06": 0.21, "PBEsol": 0.07}, {"member": "HfCp2Cl2", "note": "4f7/2 of Hf in HfCp2Cl2, bonded to 10 C and 2 Cl, and to O of the surface; counted from free HfCp2Cl2's Hf bonded to 2 Cl and 10 C; its sort is unchecked against measurements", "r²SCAN": -0.52, "HSE06": -0.51, "PBEsol": -0.61}, {"member": "HfCp2Me2", "note": "4f7/2 of Hf in HfCp2Me2 (which has no bond to the surface), bonded to 12 C; counted from free HfCp2Me2's Hf bonded to 12 C; its sort is unchecked against measurements", "r²SCAN": -0.64, "HSE06": -0.64, "PBEsol": -0.7}, {"member": "Hf(OEt)4", "note": "4f7/2 of Hf in Hf(OEt)4, bonded to 4 O, and to 3 O of the surface; counted from free Hf(OEt)4's Hf bonded to 4 O; its sort is unchecked against measurements", "r²SCAN": -0.36, "HSE06": -0.35, "PBEsol": -0.43}, {"member": "Hf(MeCp)2Me(OMe)", "note": "4f7/2 of Hf in Hf(MeCp)2Me(OMe), bonded to O and 11 C, and to O of the surface; counted from free Hf(MeCp)2Me(OMe)'s Hf bonded to O and 11 C; its sort is unchecked against measurements", "r²SCAN": -0.06, "HSE06": -0.05, "PBEsol": -0.13}, {"member": "Hf(OiPr)4", "note": "4f7/2 of Hf in Hf(OiPr)4, bonded to 4 O, and to 3 O of the surface; counted from free Hf(OiPr)4's Hf bonded to 4 O; its sort is unchecked against measurements", "r²SCAN": 0.04, "HSE06": 0.06, "PBEsol": -0.05}, {"member": "Hf(NEtMe)4", "note": "4f7/2 of Hf in Hf(NEtMe)4, bonded to 4 N, and to O of the surface; counted from free Hf(NEtMe)4's Hf bonded to 4 N; its sort is unchecked against measurements", "r²SCAN": 0.75, "HSE06": 0.78, "PBEsol": 0.7}, {"member": "Hf(OtBu)4", "note": "4f7/2 of Hf in Hf(OtBu)4, bonded to 4 O, and to 2 O of the surface; counted from free Hf(OtBu)4's Hf bonded to 4 O; its own record has a doubt; its sort is unchecked against measurements", "r²SCAN": 0.47, "HSE06": 0.51, "PBEsol": 0.37}, {"member": "Hf(NEt2)4", "note": "4f7/2 of Hf in Hf(NEt2)4, bonded to 4 N, and to O of the surface; counted from free Hf(NEt2)4's Hf bonded to 4 N; its sort is unchecked against measurements", "r²SCAN": -0.52, "HSE06": -0.54, "PBEsol": -0.55}], "agreement": {"margin": 0.1, "all methods": {"on_each_member's_sign": {"agree": 10, "disagree": 0, "too_close_to_tell": 3}, "on_each_pair's_order": {"agree": 74, "disagree": 0, "too_close_to_tell": 4}}, "HSE06 against r²SCAN": {"on_each_member's_sign": {"agree": 11, "disagree": 0, "too_close_to_tell": 2}, "on_each_pair's_order": {"agree": 75, "disagree": 0, "too_close_to_tell": 3}, "mean_difference": 0.0108, "mean_absolute_difference_as_percent_of_the_mean_size": 2.0, "mean_absolute_difference_in_changes_between_members_as_percent_of_their_mean_size": 1.9}, "PBEsol against r²SCAN": {"on_each_member's_sign": {"agree": 10, "disagree": 0, "too_close_to_tell": 3}, "on_each_pair's_order": {"agree": 75, "disagree": 0, "too_close_to_tell": 3}, "mean_difference": -0.07, "mean_absolute_difference_as_percent_of_the_mean_size": 7.7, "mean_absolute_difference_in_changes_between_members_as_percent_of_their_mean_size": 2.2}}}, {"quantity": "shift from the substrate's own line, of a surface atom that the species has changed, in eV", "methods_and_checks": ["Plane-wave PAW DFT in VASP 6.6.1, as the difference of total energies with and without a core hole, corrected on a surface for the hole's periodic images. Each functional takes the same structure, which r²SCAN+rVV10 in our DFT code relaxed, mostly from a learned potential's proposal. Each element's binding energies are tied to one measured line, so the functionals' agreement on their size shows little, and it's their changes between members that test them. The runs have a frozen core, and on our test molecules r²SCAN's 2p shifts of Al, Si, P and S were on average 6 to 7% larger than all-electron PySCF's, by up to 0.6 eV, and some metals' were off by as large a share or more. A small shift whose initial- and final-state parts nearly cancel can be off by a larger one. A member with unlike atoms of an element gives the sort that its note names. Unless the quantity names an element, that atom can be of another element from one member to the next, as the one that binds comes first. Outside metals each face has its own zero, its vacuum level, so a change of binding energy between faces includes that of their potentials, and spectra wouldn't show it as it stands. Members can differ in their site and coverage, and their own records have the known errors."], "members": [{"member": "HfF4", "note": "1s of surface O bonded to 3 Al, and to Hf of the species; its sort is unchecked against measurements", "r²SCAN": -0.01, "HSE06": 0.03, "PBEsol": 0.03}, {"member": "HfCl4", "note": "1s of surface O bonded to 3 Al, and to Hf of the species; its sort is unchecked against measurements", "r²SCAN": -0.06, "HSE06": -0.03, "PBEsol": 0.0}, {"member": "HfBr4", "note": "1s of surface O bonded to 3 Al, and to Hf of the species; its sort is unchecked against measurements", "r²SCAN": -0.1, "HSE06": -0.08, "PBEsol": -0.05}, {"member": "HfI4", "note": "1s of surface O bonded to 3 Al, and to Hf of the species; its own record has a doubt; its sort is unchecked against measurements", "r²SCAN": -0.13, "HSE06": -0.11, "PBEsol": -0.08}, {"member": "Hf(OMe)4", "note": "1s of surface O bonded to H and 2 Al, and to Hf of the species; its own record has a doubt; its sort is unchecked against measurements", "r²SCAN": 1.41, "HSE06": 1.45, "PBEsol": 1.36}, {"member": "HfCp2Cl2", "note": "1s of surface O bonded to H and Al, and to Hf of the species; its sort is unchecked against measurements", "r²SCAN": 0.73, "HSE06": 0.74, "PBEsol": 0.69}, {"member": "Hf(OEt)4", "note": "1s of surface O bonded to H and 2 Al, and to Hf of the species; its sort is unchecked against measurements", "r²SCAN": 1.03, "HSE06": 1.04, "PBEsol": 0.98}, {"member": "Hf(MeCp)2Me(OMe)", "note": "2p3/2 of surface Al bonded to 4 O, and to O of the species; its sort is unchecked against measurements", "r²SCAN": 0.28, "HSE06": 0.29, "PBEsol": 0.28}, {"member": "Hf(OiPr)4", "note": "1s of surface O bonded to H and 2 Al, and to Hf of the species; its sort is unchecked against measurements", "r²SCAN": 1.09, "HSE06": 1.12, "PBEsol": 1.05}, {"member": "Hf(NEtMe)4", "note": "1s of surface O bonded to H and 2 Al, and to Hf of the species; its sort is unchecked against measurements", "r²SCAN": 1.15, "HSE06": 1.16, "PBEsol": 1.07}, {"member": "Hf(OtBu)4", "note": "1s of surface O bonded to H and Al, and to Hf of the species; its own record has a doubt; its sort is unchecked against measurements", "r²SCAN": 1.11, "HSE06": 1.14, "PBEsol": 1.04}, {"member": "Hf(NEt2)4", "note": "1s of surface O bonded to H and Al, and to Hf of the species; its sort is unchecked against measurements", "r²SCAN": -0.16, "HSE06": -0.13, "PBEsol": -0.18}], "agreement": {"margin": 0.1, "all methods": {"on_each_member's_sign": {"agree": 8, "disagree": 0, "too_close_to_tell": 4}, "on_each_pair's_order": {"agree": 52, "disagree": 0, "too_close_to_tell": 14}}, "HSE06 against r²SCAN": {"on_each_member's_sign": {"agree": 9, "disagree": 0, "too_close_to_tell": 3}, "on_each_pair's_order": {"agree": 53, "disagree": 0, "too_close_to_tell": 13}, "mean_difference": 0.0233, "mean_absolute_difference_as_percent_of_the_mean_size": 3.9, "mean_absolute_difference_in_changes_between_members_as_percent_of_their_mean_size": 1.9}, "PBEsol against r²SCAN": {"on_each_member's_sign": {"agree": 8, "disagree": 0, "too_close_to_tell": 4}, "on_each_pair's_order": {"agree": 52, "disagree": 0, "too_close_to_tell": 14}, "mean_difference": -0.0125, "mean_absolute_difference_as_percent_of_the_mean_size": 7.6, "mean_absolute_difference_in_changes_between_members_as_percent_of_their_mean_size": 8.4}}}, {"quantity": "Cl 2p3/2 binding energy from the clean face's vacuum level, in eV", "methods_and_checks": ["Plane-wave PAW DFT in VASP 6.6.1, as the difference of total energies with and without a core hole, corrected on a surface for the hole's periodic images. Each functional takes the same structure, which r²SCAN+rVV10 in our DFT code relaxed, mostly from a learned potential's proposal. Each element's binding energies are tied to one measured line, so the functionals' agreement on their size shows little, and it's their changes between members that test them. The runs have a frozen core, and on our test molecules r²SCAN's 2p shifts of Al, Si, P and S were on average 6 to 7% larger than all-electron PySCF's, by up to 0.6 eV, and some metals' were off by as large a share or more. A small shift whose initial- and final-state parts nearly cancel can be off by a larger one. A member with unlike atoms of an element gives the sort that its note names. Unless the quantity names an element, that atom can be of another element from one member to the next, as the one that binds comes first. Outside metals each face has its own zero, its vacuum level, so a change of binding energy between faces includes that of their potentials, and spectra wouldn't show it as it stands. Members can differ in their site and coverage, and their own records have the known errors."], "members": [{"member": "HfCl4", "note": "2p3/2 of Cl in HfCl4, bonded to Hf, and to Al of the surface; its sort is unchecked against measurements", "r²SCAN": 203.75, "HSE06": 203.76, "PBEsol": 203.75}, {"member": "HfCp2Cl2", "note": "2p3/2 of Cl in HfCp2Cl2, bonded to Hf; the mean of 1 at 203.06 and 1 at 203.42 in r²SCAN; its sort is unchecked against measurements", "r²SCAN": 203.24, "HSE06": 203.22, "PBEsol": 203.3}], "agreement": {"margin": 0.1, "all methods": {"on_each_member's_sign": {"agree": 2, "disagree": 0}, "on_each_pair's_order": {"agree": 1, "disagree": 0}}, "HSE06 against r²SCAN": {"on_each_member's_sign": {"agree": 2, "disagree": 0}, "on_each_pair's_order": {"agree": 1, "disagree": 0}, "mean_difference": -0.005, "mean_absolute_difference_as_percent_of_the_mean_size": 0.0, "mean_absolute_difference_in_changes_between_members_as_percent_of_their_mean_size": 5.9}, "PBEsol against r²SCAN": {"on_each_member's_sign": {"agree": 2, "disagree": 0}, "on_each_pair's_order": {"agree": 1, "disagree": 0}, "mean_difference": 0.03, "mean_absolute_difference_as_percent_of_the_mean_size": 0.0, "mean_absolute_difference_in_changes_between_members_as_percent_of_their_mean_size": 11.8}}}, {"quantity": "O 1s binding energy from the clean face's vacuum level, in eV", "methods_and_checks": ["Plane-wave PAW DFT in VASP 6.6.1, as the difference of total energies with and without a core hole, corrected on a surface for the hole's periodic images. Each functional takes the same structure, which r²SCAN+rVV10 in our DFT code relaxed, mostly from a learned potential's proposal. Each element's binding energies are tied to one measured line, so the functionals' agreement on their size shows little, and it's their changes between members that test them. The runs have a frozen core, and on our test molecules r²SCAN's 2p shifts of Al, Si, P and S were on average 6 to 7% larger than all-electron PySCF's, by up to 0.6 eV, and some metals' were off by as large a share or more. A small shift whose initial- and final-state parts nearly cancel can be off by a larger one. A member with unlike atoms of an element gives the sort that its note names. Unless the quantity names an element, that atom can be of another element from one member to the next, as the one that binds comes first. Outside metals each face has its own zero, its vacuum level, so a change of binding energy between faces includes that of their potentials, and spectra wouldn't show it as it stands. Members can differ in their site and coverage, and their own records have the known errors."], "members": [{"member": "Hf(OMe)4", "note": "1s of O in Hf(OMe)4, bonded to C and Hf, and to Al of the surface; the mean of 1 at 536.57 and 1 at 537.10 in r²SCAN; its own record has a doubt; its sort is unchecked against measurements", "r²SCAN": 536.83, "HSE06": 536.84, "PBEsol": 536.9}, {"member": "Hf(OEt)4", "note": "1s of O in Hf(OEt)4, bonded to C and Hf, and to Al of the surface; its sort is unchecked against measurements", "r²SCAN": 536.18, "HSE06": 536.18, "PBEsol": 536.27}, {"member": "Hf(MeCp)2Me(OMe)", "note": "1s of O in Hf(MeCp)2Me(OMe), bonded to C and Hf, and to Al of the surface; its sort is unchecked against measurements", "r²SCAN": 536.74, "HSE06": 536.7, "PBEsol": 536.82}, {"member": "Hf(OiPr)4", "note": "1s of O in Hf(OiPr)4, bonded to C and Hf, and to Al of the surface; its sort is unchecked against measurements", "r²SCAN": 536.28, "HSE06": 536.28, "PBEsol": 536.35}, {"member": "Hf(OtBu)4", "note": "1s of O in Hf(OtBu)4, bonded to C and Hf, and to Al of the surface; its own record has a doubt; its sort is unchecked against measurements", "r²SCAN": 536.32, "HSE06": 536.32, "PBEsol": 536.39}], "agreement": {"margin": 0.1, "all methods": {"on_each_member's_sign": {"agree": 5, "disagree": 0}, "on_each_pair's_order": {"agree": 7, "disagree": 0, "too_close_to_tell": 3}}, "HSE06 against r²SCAN": {"on_each_member's_sign": {"agree": 5, "disagree": 0}, "on_each_pair's_order": {"agree": 7, "disagree": 0, "too_close_to_tell": 3}, "mean_difference": -0.006, "mean_absolute_difference_as_percent_of_the_mean_size": 0.0, "mean_absolute_difference_in_changes_between_members_as_percent_of_their_mean_size": 5.7}, "PBEsol against r²SCAN": {"on_each_member's_sign": {"agree": 5, "disagree": 0}, "on_each_pair's_order": {"agree": 7, "disagree": 0, "too_close_to_tell": 3}, "mean_difference": 0.076, "mean_absolute_difference_as_percent_of_the_mean_size": 0.0, "mean_absolute_difference_in_changes_between_members_as_percent_of_their_mean_size": 2.8}}}, {"quantity": "C 1s binding energy from the clean face's vacuum level, in eV", "methods_and_checks": ["Plane-wave PAW DFT in VASP 6.6.1, as the difference of total energies with and without a core hole, corrected on a surface for the hole's periodic images. Each functional takes the same structure, which r²SCAN+rVV10 in our DFT code relaxed, mostly from a learned potential's proposal. Each element's binding energies are tied to one measured line, so the functionals' agreement on their size shows little, and it's their changes between members that test them. The runs have a frozen core, and on our test molecules r²SCAN's 2p shifts of Al, Si, P and S were on average 6 to 7% larger than all-electron PySCF's, by up to 0.6 eV, and some metals' were off by as large a share or more. A small shift whose initial- and final-state parts nearly cancel can be off by a larger one. A member with unlike atoms of an element gives the sort that its note names. Unless the quantity names an element, that atom can be of another element from one member to the next, as the one that binds comes first. Outside metals each face has its own zero, its vacuum level, so a change of binding energy between faces includes that of their potentials, and spectra wouldn't show it as it stands. Members can differ in their site and coverage, and their own records have the known errors."], "members": [{"member": "Hf(OMe)4", "note": "1s of C in Hf(OMe)4, bonded to 3 H and O; its own record has a doubt; its sort is unchecked against measurements", "r²SCAN": 291.34, "HSE06": 291.37, "PBEsol": 291.27}, {"member": "HfCp2Cl2", "note": "1s of C in HfCp2Cl2, bonded to H, 2 C and Hf; its sort is unchecked against measurements", "r²SCAN": 289.7, "HSE06": 289.78, "PBEsol": 289.73}, {"member": "HfCp2Me2", "note": "1s of C in HfCp2Me2 (which has no bond to the surface), bonded to H, 2 C and Hf; its sort is unchecked against measurements", "r²SCAN": 289.29, "HSE06": 289.35, "PBEsol": 289.31}, {"member": "Hf(OEt)4", "note": "1s of C in Hf(OEt)4, bonded to 2 H, O and C; its sort is unchecked against measurements", "r²SCAN": 290.85, "HSE06": 290.88, "PBEsol": 290.84}, {"member": "Hf(MeCp)2Me(OMe)", "note": "1s of C in Hf(MeCp)2Me(OMe), bonded to H, 2 C and Hf; its sort is unchecked against measurements", "r²SCAN": 289.42, "HSE06": 289.5, "PBEsol": 289.45}, {"member": "Hf(OiPr)4", "note": "1s of C in Hf(OiPr)4, bonded to H, O and 2 C; its sort is unchecked against measurements", "r²SCAN": 290.97, "HSE06": 291.03, "PBEsol": 290.98}, {"member": "Hf(NEtMe)4", "note": "1s of C in Hf(NEtMe)4, bonded to 3 H and N; its sort is unchecked against measurements", "r²SCAN": 290.58, "HSE06": 290.61, "PBEsol": 290.54}, {"member": "Hf(OtBu)4", "note": "1s of C in Hf(OtBu)4, bonded to O and 3 C; its own record has a doubt; its sort is unchecked against measurements", "r²SCAN": 291.37, "HSE06": 291.44, "PBEsol": 291.44}, {"member": "Hf(NEt2)4", "note": "1s of C in Hf(NEt2)4, bonded to 2 H, N and C; its sort is unchecked against measurements", "r²SCAN": 289.82, "HSE06": 289.84, "PBEsol": 289.82}], "agreement": {"margin": 0.1, "all methods": {"on_each_member's_sign": {"agree": 9, "disagree": 0}, "on_each_pair's_order": {"agree": 34, "disagree": 0, "too_close_to_tell": 2}}, "HSE06 against r²SCAN": {"on_each_member's_sign": {"agree": 9, "disagree": 0}, "on_each_pair's_order": {"agree": 34, "disagree": 0, "too_close_to_tell": 2}, "mean_difference": 0.0511, "mean_absolute_difference_as_percent_of_the_mean_size": 0.0, "mean_absolute_difference_in_changes_between_members_as_percent_of_their_mean_size": 2.8}, "PBEsol against r²SCAN": {"on_each_member's_sign": {"agree": 9, "disagree": 0}, "on_each_pair's_order": {"agree": 34, "disagree": 0, "too_close_to_tell": 2}, "mean_difference": 0.00444, "mean_absolute_difference_as_percent_of_the_mean_size": 0.0, "mean_absolute_difference_in_changes_between_members_as_percent_of_their_mean_size": 4.9}}}, {"quantity": "N 1s binding energy from the clean face's vacuum level, in eV", "methods_and_checks": ["Plane-wave PAW DFT in VASP 6.6.1, as the difference of total energies with and without a core hole, corrected on a surface for the hole's periodic images. Each functional takes the same structure, which r²SCAN+rVV10 in our DFT code relaxed, mostly from a learned potential's proposal. Each element's binding energies are tied to one measured line, so the functionals' agreement on their size shows little, and it's their changes between members that test them. The runs have a frozen core, and on our test molecules r²SCAN's 2p shifts of Al, Si, P and S were on average 6 to 7% larger than all-electron PySCF's, by up to 0.6 eV, and some metals' were off by as large a share or more. A small shift whose initial- and final-state parts nearly cancel can be off by a larger one. A member with unlike atoms of an element gives the sort that its note names. Unless the quantity names an element, that atom can be of another element from one member to the next, as the one that binds comes first. Outside metals each face has its own zero, its vacuum level, so a change of binding energy between faces includes that of their potentials, and spectra wouldn't show it as it stands. Members can differ in their site and coverage, and their own records have the known errors."], "members": [{"member": "Hf(NEtMe)4", "note": "1s of N in Hf(NEtMe)4, bonded to 2 C and Hf, and to Al of the surface; its sort is unchecked against measurements", "r²SCAN": 403.31, "HSE06": 403.45, "PBEsol": 403.43}, {"member": "Hf(NEt2)4", "note": "1s of N in Hf(NEt2)4, bonded to 2 C and Hf; its sort is unchecked against measurements", "r²SCAN": 401.75, "HSE06": 401.79, "PBEsol": 401.92}], "agreement": {"margin": 0.1, "all methods": {"on_each_member's_sign": {"agree": 2, "disagree": 0}, "on_each_pair's_order": {"agree": 1, "disagree": 0}}, "HSE06 against r²SCAN": {"on_each_member's_sign": {"agree": 2, "disagree": 0}, "on_each_pair's_order": {"agree": 1, "disagree": 0}, "mean_difference": 0.09, "mean_absolute_difference_as_percent_of_the_mean_size": 0.0, "mean_absolute_difference_in_changes_between_members_as_percent_of_their_mean_size": 6.4}, "PBEsol against r²SCAN": {"on_each_member's_sign": {"agree": 2, "disagree": 0}, "on_each_pair's_order": {"agree": 1, "disagree": 0}, "mean_difference": 0.145, "mean_absolute_difference_as_percent_of_the_mean_size": 0.0, "mean_absolute_difference_in_changes_between_members_as_percent_of_their_mean_size": 3.2}}}]}